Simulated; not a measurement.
{"material": "amorphous In₀.₆Si₀.₄O₁.₇ on GaN", "family": "amorphous insulators on GaN and silicon carbide", "design": {"channel": "GaN", "host": "In", "guest": "Si", "share": 0.4, "nitrogen": 0}, "what": "one periodic stack of amorphous In₀.₆Si₀.₄O₁.₇ and GaN(0001), with two interfaces", "formula": "Ga120In28H18N120O89Si19", "method": "Quenched from the melt with the learned potential PET-MAD, and partly relaxed in r²SCAN with the channel's inner planes held. The barriers use this stack's line-up, HSE06 edges for the channel, and dielectric-dependent PBE0 edges for the vibrating glass. The channel is two mirrored halves, whose backs are capped with hydrogen and face each other across a gap.", "check_against_measurements": {"summary": "Barriers for holes were compared with 18 photoemission values from three groups, mostly of simple oxides on GaN. A change of insulator within one group's values was 0.63 eV off, against 1.03 eV for predicting no change, but among the metal oxides alone it was hardly better than predicting no change. Barriers for electrons failed the same check (1.6 eV off, no better than no change), and oxynitrides, the interface's own dipole and the other properties are unchecked.", "properties": {"barrier for holes": {"bar": "missed, with an error in a change of 0.63 eV, where 0.5 was allowed and predicting no change gives 1.03", "least_change_taken_as_resolved": "0.65 eV"}}, "failed": {"barrier for electrons": "an error in a change of 1.63 eV, against a bar of 0.50 and 1.60 for predicting no change"}}, "known_limit": "Against 12 measured cases on GaN and SiC, ten of this method's conduction edges were within about 0.8 eV, as often high as low. MgO's was about 3 eV too low, and that of an oxide of Al and Ti 1.5 eV too high. So a change in the barrier for electrons between insulators was no better than predicting none.", "caveats": ["By our own rule, a cell is partly crystallised if its cations' strongest Bragg peak is over half a perfect crystal's. Glassy ones have 0.15 to 0.4 of it, and some lie between.", "The hybrid's gaps of these glasses can miss those of real films by about 2 eV either way. Silica's is 9.9 eV against a measured 8.9 (Afanas'ev and Stesmans, 2000), and MgO's barriers on GaN are 2.3 eV for holes and 0.1 for electrons, against a measured 1.2 and 2.8 (Supardan and colleagues, 2019)."], "quench_ps": 13.8, "partly_crystallised": false, "strongest_bragg_peak_of_the_cations": 0.216, "barriers_ev": {"electrons": 0.051, "holes": 1.375}, "r2scan_gap_at_one_k_point_ev": 2.247, "largest_force_left_ev_angstrom": 0.584, "structure_from_learned_potential": {"lattice_angstrom": [[9.567, 5.524, 0.0], [-9.567, 5.524, 0.0], [0.0, 0.0, 48.3]], "sites_fractional": [["Ga", 0.9957, 0.4981, 0.5832], ["Ga", 0.1642, 0.8306, 0.5795], ["Ga", 0.9952, 0.0062, 0.5813], ["Ga", 0.1661, 0.338, 0.5788], ["Ga", 0.3306, 0.6694, 0.5813], ["Ga", 0.3276, 0.1643, 0.5793], ["Ga", 0.4954, 0.4939, 0.5799], ["Ga", 0.6598, 0.8301, 0.5809], ["Ga", 0.5014, 0.004, 0.5809], ["Ga", 0.6657, 0.3328, 0.5789], ["Ga", 0.8256, 0.6672, 0.5837], ["Ga", 0.8323, 0.1672, 0.5805], ["N", 0.1625, 0.6641, 0.5675], ["N", 0.3324, 0.0007, 0.5673], ["N", 0.165, 0.1687, 0.5665], ["N", 0.3333, 0.5041, 0.5672], ["N", 0.4964, 0.8355, 0.5678], ["N", 0.4962, 0.3274, 0.5668], ["N", 0.6612, 0.6631, 0.5674], ["N", 0.8269, 0.9977, 0.5676], ["N", 0.6666, 0.168, 0.566], ["N", 0.8312, 0.5045, 0.5686], ["N", 0.9951, 0.8352, 0.5698], ["N", 0.9982, 0.3345, 0.5675], ["Ga", 0.1661, 0.6655, 0.5274], ["Ga", 0.334, 0.0004, 0.527], ["Ga", 0.1664, 0.1668, 0.5267], ["Ga", 0.3338, 0.5012, 0.5271], ["Ga", 0.4995, 0.8336, 0.5275], ["Ga", 0.4996, 0.3325, 0.5267], ["Ga", 0.6665, 0.6663, 0.5274], ["Ga", 0.8323, 0.9998, 0.5274], ["Ga", 0.6666, 0.1665, 0.5266], ["Ga", 0.834, 0.5015, 0.5279], ["Ga", 0.9985, 0.8333, 0.5281], ["Ga", 0.9994, 0.3338, 0.5273], ["N", 0.0, 0.5, 0.5139], ["N", 0.1667, 0.8333, 0.5139], ["N", 0.0, 0.0, 0.5139], ["N", 0.1667, 0.3333, 0.5139], ["N", 0.3333, 0.6667, 0.5139], ["N", 0.3333, 0.1667, 0.5139], ["N", 0.5, 0.5, 0.5139], ["N", 0.6667, 0.8333, 0.5139], ["N", 0.5, 0.0, 0.5139], ["N", 0.6667, 0.3333, 0.5139], ["N", 0.8333, 0.6667, 0.5139], ["N", 0.8333, 0.1667, 0.5139], ["Ga", 0.0, 0.5, 0.4734], ["Ga", 0.1667, 0.8333, 0.4734], ["Ga", 0.0, 0.0, 0.4734], ["Ga", 0.1667, 0.3333, 0.4734], ["Ga", 0.3333, 0.6667, 0.4734], ["Ga", 0.3333, 0.1667, 0.4734], ["Ga", 0.5, 0.5, 0.4734], ["Ga", 0.6667, 0.8333, 0.4734], ["Ga", 0.5, 0.0, 0.4734], ["Ga", 0.6667, 0.3333, 0.4734], ["Ga", 0.8333, 0.6667, 0.4734], ["Ga", 0.8333, 0.1667, 0.4734], ["N", 0.1667, 0.6667, 0.4601], ["N", 0.3333, 1.0, 0.4601], ["N", 0.1667, 0.1667, 0.4601], ["N", 0.3333, 0.5, 0.4601], ["N", 0.5, 0.8333, 0.4601], ["N", 0.5, 0.3333, 0.4601], ["N", 0.6667, 0.6667, 0.4601], ["N", 0.8333, 1.0, 0.4601], ["N", 0.6667, 0.1667, 0.4601], ["N", 0.8333, 0.5, 0.4601], ["N", 0.0, 0.8333, 0.4601], ["N", 1.0, 0.3333, 0.4601], ["Ga", 0.1667, 0.6667, 0.4196], ["Ga", 0.3333, 1.0, 0.4196], ["Ga", 0.1667, 0.1667, 0.4196], ["Ga", 0.3333, 0.5, 0.4196], ["Ga", 0.5, 0.8333, 0.4196], ["Ga", 0.5, 0.3333, 0.4196], ["Ga", 0.6667, 0.6667, 0.4196], ["Ga", 0.8333, 1.0, 0.4196], ["Ga", 0.6667, 0.1667, 0.4196], ["Ga", 0.8333, 0.5, 0.4196], ["Ga", 0.0, 0.8333, 0.4196], ["Ga", 1.0, 0.3333, 0.4196], ["N", 0.0, 0.5, 0.4063], ["N", 0.1667, 0.8333, 0.4063], ["N", 0.0, 0.0, 0.4063], ["N", 0.1667, 0.3333, 0.4063], ["N", 0.3333, 0.6667, 0.4063], ["N", 0.3333, 0.1667, 0.4063], ["N", 0.5, 0.5, 0.4063], ["N", 0.6667, 0.8333, 0.4063], ["N", 0.5, 0.0, 0.4063], ["N", 0.6667, 0.3333, 0.4063], ["N", 0.8333, 0.6667, 0.4063], ["N", 0.8333, 0.1667, 0.4063], ["Ga", 0.0, 0.5, 0.3658], ["Ga", 0.1667, 0.8333, 0.3658], ["Ga", 0.0, 0.0, 0.3658], ["Ga", 0.1667, 0.3333, 0.3658], ["Ga", 0.3333, 0.6667, 0.3658], ["Ga", 0.3333, 0.1667, 0.3658], ["Ga", 0.5, 0.5, 0.3658], ["Ga", 0.6667, 0.8333, 0.3658], ["Ga", 0.5, 0.0, 0.3658], ["Ga", 0.6667, 0.3333, 0.3658], ["Ga", 0.8333, 0.6667, 0.3658], ["Ga", 0.8333, 0.1667, 0.3658], ["N", 0.1667, 0.6667, 0.3526], ["N", 0.3333, 1.0, 0.3526], ["N", 0.1667, 0.1667, 0.3526], ["N", 0.3333, 0.5, 0.3526], ["N", 0.5, 0.8333, 0.3526], ["N", 0.5, 0.3333, 0.3526], ["N", 0.6667, 0.6667, 0.3526], ["N", 0.8333, 1.0, 0.3526], ["N", 0.6667, 0.1667, 0.3526], ["N", 0.8333, 0.5, 0.3526], ["N", 0.0, 0.8333, 0.3526], ["N", 1.0, 0.3333, 0.3526], ["H", 0.3333, 1.0, 0.3314], ["H", 0.1667, 0.1667, 0.3314], ["H", 0.3333, 0.5, 0.3314], ["H", 0.5, 0.8333, 0.3314], ["H", 0.6667, 0.6667, 0.3314], ["H", 0.6667, 0.1667, 0.3314], ["H", 0.8333, 0.5, 0.3314], ["H", 0.0, 0.8333, 0.3314], ["H", 1.0, 0.3333, 0.3314], ["Ga", 0.005, 0.5023, 0.0007], ["Ga", 0.1711, 0.8374, 0.0], ["Ga", 0.0037, 0.0057, 0.9984], ["Ga", 0.1707, 0.3381, 0.0023], ["Ga", 0.3356, 0.6691, 0.0013], ["Ga", 0.336, 0.1687, 0.9992], ["Ga", 0.5045, 0.5066, 0.9996], ["Ga", 0.6698, 0.8366, 0.9994], ["Ga", 0.5027, 0.0036, 0.0015], ["Ga", 0.669, 0.3327, 0.9981], ["Ga", 0.8397, 0.6718, 0.0018], ["Ga", 0.8363, 0.1676, 0.0007], ["N", 0.169, 0.6699, 0.0141], ["N", 0.337, 0.0038, 0.0134], ["N", 0.1707, 0.1709, 0.0131], ["N", 0.3376, 0.5038, 0.0144], ["N", 0.5024, 0.8359, 0.013], ["N", 0.5039, 0.337, 0.0118], ["N", 0.6715, 0.6715, 0.0136], ["N", 0.8357, 0.0013, 0.0134], ["N", 0.6687, 0.1687, 0.0141], ["N", 0.8354, 0.4993, 0.0124], ["N", 0.0073, 0.8416, 0.0137], ["N", 0.0018, 0.3351, 0.0139], ["Ga", 0.1669, 0.6673, 0.054], ["Ga", 0.3336, 0.0004, 0.0537], ["Ga", 0.1669, 0.1664, 0.0535], ["Ga", 0.3343, 0.5006, 0.0542], ["Ga", 0.5008, 0.8337, 0.0536], ["Ga", 0.5008, 0.3339, 0.0528], ["Ga", 0.6671, 0.6675, 0.0536], ["Ga", 0.8339, 0.9999, 0.0534], ["Ga", 0.6672, 0.1674, 0.0538], ["Ga", 0.8331, 0.4991, 0.0533], ["Ga", 0.0016, 0.8353, 0.0536], ["Ga", 0.9998, 0.3334, 0.054], ["N", 0.0, 0.5, 0.067], ["N", 0.1667, 0.8333, 0.067], ["N", 0.0, 0.0, 0.067], ["N", 0.1667, 0.3333, 0.067], ["N", 0.3333, 0.6667, 0.067], ["N", 0.3333, 0.1667, 0.067], ["N", 0.5, 0.5, 0.067], ["N", 0.6667, 0.8333, 0.067], ["N", 0.5, 0.0, 0.067], ["N", 0.6667, 0.3333, 0.067], ["N", 0.8333, 0.6667, 0.067], ["N", 0.8333, 0.1667, 0.067], ["Ga", 0.0, 0.5, 0.1075], ["Ga", 0.1667, 0.8333, 0.1075], ["Ga", 0.0, 0.0, 0.1075], ["Ga", 0.1667, 0.3333, 0.1075], ["Ga", 0.3333, 0.6667, 0.1075], ["Ga", 0.3333, 0.1667, 0.1075], ["Ga", 0.5, 0.5, 0.1075], ["Ga", 0.6667, 0.8333, 0.1075], ["Ga", 0.5, 0.0, 0.1075], ["Ga", 0.6667, 0.3333, 0.1075], ["Ga", 0.8333, 0.6667, 0.1075], ["Ga", 0.8333, 0.1667, 0.1075], ["N", 0.1667, 0.6667, 0.1208], ["N", 0.3333, 1.0, 0.1208], ["N", 0.1667, 0.1667, 0.1208], ["N", 0.3333, 0.5, 0.1208], ["N", 0.5, 0.8333, 0.1208], ["N", 0.5, 0.3333, 0.1208], ["N", 0.6667, 0.6667, 0.1208], ["N", 0.8333, 1.0, 0.1208], ["N", 0.6667, 0.1667, 0.1208], ["N", 0.8333, 0.5, 0.1208], ["N", 0.0, 0.8333, 0.1208], ["N", 1.0, 0.3333, 0.1208], ["Ga", 0.1667, 0.6667, 0.1613], ["Ga", 0.3333, 1.0, 0.1613], ["Ga", 0.1667, 0.1667, 0.1613], ["Ga", 0.3333, 0.5, 0.1613], ["Ga", 0.5, 0.8333, 0.1613], ["Ga", 0.5, 0.3333, 0.1613], ["Ga", 0.6667, 0.6667, 0.1613], ["Ga", 0.8333, 1.0, 0.1613], ["Ga", 0.6667, 0.1667, 0.1613], ["Ga", 0.8333, 0.5, 0.1613], ["Ga", 0.0, 0.8333, 0.1613], ["Ga", 1.0, 0.3333, 0.1613], ["N", 0.0, 0.5, 0.1746], ["N", 0.1667, 0.8333, 0.1746], ["N", 0.0, 0.0, 0.1746], ["N", 0.1667, 0.3333, 0.1746], ["N", 0.3333, 0.6667, 0.1746], ["N", 0.3333, 0.1667, 0.1746], ["N", 0.5, 0.5, 0.1746], ["N", 0.6667, 0.8333, 0.1746], ["N", 0.5, 0.0, 0.1746], ["N", 0.6667, 0.3333, 0.1746], ["N", 0.8333, 0.6667, 0.1746], ["N", 0.8333, 0.1667, 0.1746], ["Ga", 0.0, 0.5, 0.2151], ["Ga", 0.1667, 0.8333, 0.2151], ["Ga", 0.0, 0.0, 0.2151], ["Ga", 0.1667, 0.3333, 0.2151], ["Ga", 0.3333, 0.6667, 0.2151], ["Ga", 0.3333, 0.1667, 0.2151], ["Ga", 0.5, 0.5, 0.2151], ["Ga", 0.6667, 0.8333, 0.2151], ["Ga", 0.5, 0.0, 0.2151], ["Ga", 0.6667, 0.3333, 0.2151], ["Ga", 0.8333, 0.6667, 0.2151], ["Ga", 0.8333, 0.1667, 0.2151], ["N", 0.1667, 0.6667, 0.2283], ["N", 0.3333, 1.0, 0.2283], ["N", 0.1667, 0.1667, 0.2283], ["N", 0.3333, 0.5, 0.2283], ["N", 0.5, 0.8333, 0.2283], ["N", 0.5, 0.3333, 0.2283], ["N", 0.6667, 0.6667, 0.2283], ["N", 0.8333, 1.0, 0.2283], ["N", 0.6667, 0.1667, 0.2283], ["N", 0.8333, 0.5, 0.2283], ["N", 0.0, 0.8333, 0.2283], ["N", 1.0, 0.3333, 0.2283], ["H", 0.3333, 1.0, 0.2495], ["H", 0.1667, 0.1667, 0.2495], ["H", 0.3333, 0.5, 0.2495], ["H", 0.5, 0.8333, 0.2495], ["H", 0.6667, 0.6667, 0.2495], ["H", 0.6667, 0.1667, 0.2495], ["H", 0.8333, 0.5, 0.2495], ["H", 0.0, 0.8333, 0.2495], ["H", 1.0, 0.3333, 0.2495], ["O", 0.2515, 0.0647, 0.7579], ["In", 0.1787, 0.4288, 0.7078], ["O", 0.7866, 0.6659, 0.6218], ["In", 0.8736, 0.1718, 0.7146], ["O", 0.8576, 0.8239, 0.8648], ["O", 0.1967, 0.2334, 0.6619], ["O", 0.5315, 0.0378, 0.6184], ["In", 0.0745, 0.8257, 0.6874], ["In", 0.4842, 0.4366, 0.8019], ["In", 0.071, 0.9831, 0.8856], ["O", 0.9238, 0.5511, 0.7189], ["Si", 0.1864, 0.5095, 0.951], ["O", 0.8377, 0.4943, 0.8594], ["In", 0.503, 0.517, 0.7352], ["O", 0.8567, 0.731, 0.7031], ["Si", 0.5009, 0.6359, 0.8778], ["In", 0.6147, 0.2858, 0.7487], ["Si", 0.9588, 0.4955, 0.8781], ["Si", 0.797, 0.557, 0.7034], ["O", 0.3248, 0.1728, 0.8065], ["O", 0.0853, 0.5028, 0.7515], ["In", 0.2164, 0.5253, 0.8287], ["O", 0.669, 0.1069, 0.9191], ["O", 0.8326, 0.9688, 0.7123], ["In", 0.3127, 0.9929, 0.9347], ["In", 0.4504, 0.7556, 0.7102], ["Si", 0.0884, 0.7399, 0.7966], ["O", 0.6164, 0.7124, 0.7108], ["O", 0.047, 0.5182, 0.9623], ["O", 0.1905, 0.8303, 0.9622], ["Si", 0.9658, 0.5474, 0.7513], ["O", 0.3185, 0.9731, 0.6604], ["O", 0.1544, 0.046, 0.8482], ["O", 0.259, 0.1214, 0.6195], ["In", 0.1828, 0.1983, 0.9392], ["O", 0.4103, 0.388, 0.9201], ["O", 0.3139, 0.1473, 0.9614], ["O", 0.2592, 0.4446, 0.7926], ["O", 0.174, 0.3628, 0.9636], ["O", 0.4877, 0.6536, 0.9125], ["O", 0.0718, 0.9332, 0.6532], ["Si", 0.1481, 0.1841, 0.6301], ["Si", 0.2803, 0.0388, 0.7266], ["In", 0.8719, 0.1611, 0.9035], ["O", 0.2853, 0.1127, 0.903], ["O", 0.0642, 0.2566, 0.735], ["Si", 0.3273, 0.0552, 0.7859], ["In", 0.3002, 0.7636, 0.6522], ["O", 0.8133, 0.1683, 0.9633], ["In", 0.9571, 0.4662, 0.6591], ["O", 0.6801, 0.9018, 0.7994], ["O", 0.2191, 0.1035, 0.7036], ["O", 0.6613, 0.3143, 0.6178], ["O", 0.696, 0.6239, 0.9223], ["O", 0.4913, 0.0994, 0.7803], ["In", 0.8511, 0.4463, 0.8136], ["O", 0.6871, 0.1978, 0.6624], ["O", 0.8242, 0.0503, 0.8593], ["O", 0.6067, 0.6454, 0.8233], ["O", 0.3028, 0.585, 0.6757], ["O", 0.8674, 0.6904, 0.9649], ["Si", 0.6736, 0.1749, 0.6292], ["Si", 0.2124, 0.9698, 0.6371], ["In", 0.0111, 0.6798, 0.9405], ["O", 0.5041, 0.5367, 0.9631], ["Si", 0.5687, 0.7342, 0.8017], ["O", 0.4788, 0.8843, 0.6788], ["O", 0.6542, 0.4646, 0.7197], ["O", 0.0047, 0.5177, 0.6197], ["O", 0.4625, 0.4327, 0.616], ["O", 0.6023, 0.7946, 0.8672], ["O", 0.0709, 0.1595, 0.8088], ["O", 0.0636, 0.1627, 0.9035], ["O", 0.5506, 0.523, 0.8719], ["O", 0.6703, 0.8435, 0.9611], ["In", 0.3092, 0.6473, 0.771], ["O", 0.9523, 0.6794, 0.8167], ["O", 0.1879, 0.3365, 0.6173], ["In", 0.624, 0.0106, 0.7665], ["O", 0.0024, 0.0703, 0.6171], ["O", 0.2027, 0.8498, 0.6166], ["O", 0.7831, 0.9333, 0.9066], ["O", 0.4168, 0.714, 0.81], ["O", 0.9073, 0.346, 0.8906], ["In", 0.3665, 0.518, 0.641], ["O", 0.0266, 0.6216, 0.9015], ["Si", 0.3116, 0.2443, 0.6852], ["O", 0.5807, 0.5999, 0.6564], ["Si", 0.5349, 0.5436, 0.9307], ["O", 0.7875, 0.5004, 0.6719], ["O", 0.8155, 0.1895, 0.6174], ["O", 0.0257, 0.7026, 0.7647], ["Si", 0.766, 0.896, 0.8734], ["O", 0.3409, 0.5711, 0.7332], ["O", 0.1038, 0.6713, 0.6712], ["In", 0.8605, 0.1015, 0.8176], ["O", 0.9991, 0.0274, 0.961], ["O", 0.8311, 0.1531, 0.7783], ["O", 0.0311, 0.8647, 0.92], ["O", 0.9861, 0.341, 0.6867], ["O", 0.1045, 0.5607, 0.8595], ["O", 0.2105, 0.8764, 0.7191], ["In", 0.7564, 0.6188, 0.8454], ["O", 0.7847, 0.8419, 0.6644], ["In", 0.506, 0.0854, 0.6836], ["Si", 0.7051, 0.7344, 0.6389], ["Si", 0.7686, 0.8212, 0.6977], ["O", 0.1891, 0.4985, 0.9187], ["O", 0.5185, 0.0174, 0.9618], ["O", 0.218, 0.9013, 0.7988], ["Si", 0.6737, 0.1604, 0.9505], ["O", 0.9731, 0.3493, 0.8167], ["O", 0.4532, 0.8388, 0.7498], ["O", 0.8235, 0.4317, 0.7678], ["O", 0.3499, 0.3819, 0.7029], ["O", 0.3382, 0.6651, 0.6193], ["In", 0.6056, 0.4264, 0.6455], ["O", 0.3647, 0.8513, 0.9132], ["O", 0.6624, 0.2944, 0.9604], ["O", 0.3012, 0.3231, 0.8421], ["O", 0.6904, 0.1539, 0.7305], ["O", 0.451, 0.2594, 0.6703], ["O", 0.3252, 0.6519, 0.9628], ["In", 0.2435, 0.6632, 0.8927], ["O", 0.6578, 0.4333, 0.8192], ["O", 0.4882, 0.364, 0.7628], ["O", 0.3476, 0.59, 0.866], ["O", 0.4488, 0.1279, 0.7215], ["O", 0.1571, 0.6408, 0.8007], ["In", 0.5216, 0.8444, 0.9358], ["In", 0.3773, 0.3094, 0.8809], ["In", 0.8376, 0.8326, 0.9392], ["O", 0.6472, 0.8061, 0.6182], ["Si", 0.201, 0.1694, 0.8265], ["In", 0.0537, 0.3111, 0.7758], ["O", 0.5427, 0.6387, 0.7736]]}, "structure_after_r2scan": {"lattice_angstrom": [[9.567, 5.524, 0.0], [-9.567, 5.524, 0.0], [0.0, 0.0, 48.3]], "sites_fractional": [["Ga", 0.9983, 0.4982, 0.5835], ["Ga", 0.1657, 0.8303, 0.5793], ["Ga", 0.9966, 0.0063, 0.5811], ["Ga", 0.1674, 0.3376, 0.579], ["Ga", 0.3326, 0.6688, 0.5813], ["Ga", 0.3291, 0.1638, 0.5791], ["Ga", 0.4969, 0.4936, 0.58], ["Ga", 0.6618, 0.83, 0.5809], ["Ga", 0.5026, 0.0038, 0.581], ["Ga", 0.6672, 0.3326, 0.5792], ["Ga", 0.827, 0.6672, 0.5836], ["Ga", 0.8337, 0.167, 0.5807], ["N", 0.1643, 0.6638, 0.5676], ["N", 0.3337, 0.0004, 0.5673], ["N", 0.1666, 0.1686, 0.5665], ["N", 0.3349, 0.5035, 0.5673], ["N", 0.4983, 0.8357, 0.5679], ["N", 0.498, 0.3274, 0.5669], ["N", 0.6626, 0.6629, 0.5675], ["N", 0.8285, 0.9979, 0.5676], ["N", 0.6677, 0.168, 0.5663], ["N", 0.8334, 0.5043, 0.569], ["N", 0.9965, 0.8352, 0.5698], ["N", 0.9994, 0.3339, 0.5676], ["Ga", 0.1663, 0.6653, 0.5274], ["Ga", 0.3343, 0.0004, 0.527], ["Ga", 0.1665, 0.1669, 0.5266], ["Ga", 0.3339, 0.5011, 0.5271], ["Ga", 0.4998, 0.8337, 0.5275], ["Ga", 0.4999, 0.3326, 0.5267], ["Ga", 0.6666, 0.6663, 0.5274], ["Ga", 0.8324, 0.9999, 0.5273], ["Ga", 0.6668, 0.1665, 0.5267], ["Ga", 0.8343, 0.5016, 0.528], ["Ga", 0.9986, 0.8333, 0.5281], ["Ga", 0.9994, 0.3337, 0.5274], ["N", 0.0, 0.5, 0.5139], ["N", 0.1667, 0.8333, 0.5139], ["N", 0.0, 0.0, 0.5139], ["N", 0.1667, 0.3333, 0.5139], ["N", 0.3333, 0.6667, 0.5139], ["N", 0.3333, 0.1667, 0.5139], ["N", 0.5, 0.5, 0.5139], ["N", 0.6667, 0.8333, 0.5139], ["N", 0.5, 0.0, 0.5139], ["N", 0.6667, 0.3333, 0.5139], ["N", 0.8333, 0.6667, 0.5139], ["N", 0.8333, 0.1667, 0.5139], ["Ga", 0.0, 0.5, 0.4734], ["Ga", 0.1667, 0.8333, 0.4734], ["Ga", 0.0, 0.0, 0.4734], ["Ga", 0.1667, 0.3333, 0.4734], ["Ga", 0.3333, 0.6667, 0.4734], ["Ga", 0.3333, 0.1667, 0.4734], ["Ga", 0.5, 0.5, 0.4734], ["Ga", 0.6667, 0.8333, 0.4734], ["Ga", 0.5, 0.0, 0.4734], ["Ga", 0.6667, 0.3333, 0.4734], ["Ga", 0.8333, 0.6667, 0.4734], ["Ga", 0.8333, 0.1667, 0.4734], ["N", 0.1667, 0.6667, 0.4601], ["N", 0.3333, 1.0, 0.4601], ["N", 0.1667, 0.1667, 0.4601], ["N", 0.3333, 0.5, 0.4601], ["N", 0.5, 0.8333, 0.4601], ["N", 0.5, 0.3333, 0.4601], ["N", 0.6667, 0.6667, 0.4601], ["N", 0.8333, 1.0, 0.4601], ["N", 0.6667, 0.1667, 0.4601], ["N", 0.8333, 0.5, 0.4601], ["N", 0.0, 0.8333, 0.4601], ["N", 1.0, 0.3333, 0.4601], ["Ga", 0.1667, 0.6667, 0.4196], ["Ga", 0.3333, 1.0, 0.4196], ["Ga", 0.1667, 0.1667, 0.4196], ["Ga", 0.3333, 0.5, 0.4196], ["Ga", 0.5, 0.8333, 0.4196], ["Ga", 0.5, 0.3333, 0.4196], ["Ga", 0.6667, 0.6667, 0.4196], ["Ga", 0.8333, 1.0, 0.4196], ["Ga", 0.6667, 0.1667, 0.4196], ["Ga", 0.8333, 0.5, 0.4196], ["Ga", 0.0, 0.8333, 0.4196], ["Ga", 1.0, 0.3333, 0.4196], ["N", 0.0, 0.5, 0.4063], ["N", 0.1667, 0.8333, 0.4063], ["N", 0.0, 0.0, 0.4063], ["N", 0.1667, 0.3333, 0.4063], ["N", 0.3333, 0.6667, 0.4063], ["N", 0.3333, 0.1667, 0.4063], ["N", 0.5, 0.5, 0.4063], ["N", 0.6667, 0.8333, 0.4063], ["N", 0.5, 0.0, 0.4063], ["N", 0.6667, 0.3333, 0.4063], ["N", 0.8333, 0.6667, 0.4063], ["N", 0.8333, 0.1667, 0.4063], ["Ga", 0.0, 0.5, 0.3658], ["Ga", 0.1667, 0.8333, 0.3658], ["Ga", 0.0, 0.0, 0.3658], ["Ga", 0.1667, 0.3333, 0.3658], ["Ga", 0.3333, 0.6667, 0.3658], ["Ga", 0.3333, 0.1667, 0.3658], ["Ga", 0.5, 0.5, 0.3658], ["Ga", 0.6667, 0.8333, 0.3658], ["Ga", 0.5, 0.0, 0.3658], ["Ga", 0.6667, 0.3333, 0.3658], ["Ga", 0.8333, 0.6667, 0.3658], ["Ga", 0.8333, 0.1667, 0.3658], ["N", 0.1667, 0.6667, 0.3526], ["N", 0.3333, 1.0, 0.3526], ["N", 0.1667, 0.1667, 0.3526], ["N", 0.3333, 0.5, 0.3526], ["N", 0.5, 0.8333, 0.3526], ["N", 0.5, 0.3333, 0.3526], ["N", 0.6667, 0.6667, 0.3526], ["N", 0.8333, 1.0, 0.3526], ["N", 0.6667, 0.1667, 0.3526], ["N", 0.8333, 0.5, 0.3526], ["N", 0.0, 0.8333, 0.3526], ["N", 1.0, 0.3333, 0.3526], ["H", 0.3333, 1.0, 0.3314], ["H", 0.1667, 0.1667, 0.3314], ["H", 0.3333, 0.5, 0.3314], ["H", 0.5, 0.8333, 0.3314], ["H", 0.6667, 0.6667, 0.3314], ["H", 0.6667, 0.1667, 0.3314], ["H", 0.8333, 0.5, 0.3314], ["H", 0.0, 0.8333, 0.3314], ["H", 1.0, 0.3333, 0.3314], ["Ga", 0.0015, 0.498, 0.0015], ["Ga", 0.1679, 0.8321, 0.9998], ["Ga", 0.0001, 0.0003, 0.9982], ["Ga", 0.1681, 0.3343, 0.003], ["Ga", 0.3314, 0.6639, 0.0023], ["Ga", 0.3329, 0.1631, 0.9982], ["Ga", 0.5025, 0.5027, 0.9996], ["Ga", 0.6671, 0.8329, 0.9992], ["Ga", 0.5031, 0.0015, 0.0004], ["Ga", 0.6666, 0.3282, 0.9981], ["Ga", 0.8367, 0.6681, 0.0016], ["Ga", 0.8341, 0.1644, 0.0008], ["N", 0.166, 0.6657, 0.0144], ["N", 0.3357, 0.9996, 0.0126], ["N", 0.1682, 0.1664, 0.0126], ["N", 0.3359, 0.5001, 0.0145], ["N", 0.4995, 0.8323, 0.0127], ["N", 0.5005, 0.3322, 0.0113], ["N", 0.6689, 0.668, 0.0134], ["N", 0.8335, 0.9976, 0.0132], ["N", 0.667, 0.1653, 0.0143], ["N", 0.8327, 0.4963, 0.0125], ["N", 0.0047, 0.8373, 0.0135], ["N", 0.9998, 0.3317, 0.0142], ["Ga", 0.1664, 0.6671, 0.0543], ["Ga", 0.3337, 0.0001, 0.0533], ["Ga", 0.1667, 0.1656, 0.0534], ["Ga", 0.3343, 0.5001, 0.0544], ["Ga", 0.5007, 0.8338, 0.0536], ["Ga", 0.5001, 0.333, 0.0526], ["Ga", 0.6668, 0.6672, 0.0536], ["Ga", 0.8336, 0.9994, 0.0534], ["Ga", 0.6667, 0.1668, 0.0539], ["Ga", 0.8326, 0.4988, 0.0534], ["Ga", 0.0011, 0.8348, 0.0536], ["Ga", 0.9994, 0.3329, 0.0543], ["N", 0.0, 0.5, 0.067], ["N", 0.1667, 0.8333, 0.067], ["N", 0.0, 0.0, 0.067], ["N", 0.1667, 0.3333, 0.067], ["N", 0.3333, 0.6667, 0.067], ["N", 0.3333, 0.1667, 0.067], ["N", 0.5, 0.5, 0.067], ["N", 0.6667, 0.8333, 0.067], ["N", 0.5, 0.0, 0.067], ["N", 0.6667, 0.3333, 0.067], ["N", 0.8333, 0.6667, 0.067], ["N", 0.8333, 0.1667, 0.067], ["Ga", 0.0, 0.5, 0.1075], ["Ga", 0.1667, 0.8333, 0.1075], ["Ga", 0.0, 0.0, 0.1075], ["Ga", 0.1667, 0.3333, 0.1075], ["Ga", 0.3333, 0.6667, 0.1075], ["Ga", 0.3333, 0.1667, 0.1075], ["Ga", 0.5, 0.5, 0.1075], ["Ga", 0.6667, 0.8333, 0.1075], ["Ga", 0.5, 0.0, 0.1075], ["Ga", 0.6667, 0.3333, 0.1075], ["Ga", 0.8333, 0.6667, 0.1075], ["Ga", 0.8333, 0.1667, 0.1075], ["N", 0.1667, 0.6667, 0.1208], ["N", 0.3333, 1.0, 0.1208], ["N", 0.1667, 0.1667, 0.1208], ["N", 0.3333, 0.5, 0.1208], ["N", 0.5, 0.8333, 0.1208], ["N", 0.5, 0.3333, 0.1208], ["N", 0.6667, 0.6667, 0.1208], ["N", 0.8333, 1.0, 0.1208], ["N", 0.6667, 0.1667, 0.1208], ["N", 0.8333, 0.5, 0.1208], ["N", 0.0, 0.8333, 0.1208], ["N", 1.0, 0.3333, 0.1208], ["Ga", 0.1667, 0.6667, 0.1613], ["Ga", 0.3333, 1.0, 0.1613], ["Ga", 0.1667, 0.1667, 0.1613], ["Ga", 0.3333, 0.5, 0.1613], ["Ga", 0.5, 0.8333, 0.1613], ["Ga", 0.5, 0.3333, 0.1613], ["Ga", 0.6667, 0.6667, 0.1613], ["Ga", 0.8333, 1.0, 0.1613], ["Ga", 0.6667, 0.1667, 0.1613], ["Ga", 0.8333, 0.5, 0.1613], ["Ga", 0.0, 0.8333, 0.1613], ["Ga", 1.0, 0.3333, 0.1613], ["N", 0.0, 0.5, 0.1746], ["N", 0.1667, 0.8333, 0.1746], ["N", 0.0, 0.0, 0.1746], ["N", 0.1667, 0.3333, 0.1746], ["N", 0.3333, 0.6667, 0.1746], ["N", 0.3333, 0.1667, 0.1746], ["N", 0.5, 0.5, 0.1746], ["N", 0.6667, 0.8333, 0.1746], ["N", 0.5, 0.0, 0.1746], ["N", 0.6667, 0.3333, 0.1746], ["N", 0.8333, 0.6667, 0.1746], ["N", 0.8333, 0.1667, 0.1746], ["Ga", 0.0, 0.5, 0.2151], ["Ga", 0.1667, 0.8333, 0.2151], ["Ga", 0.0, 0.0, 0.2151], ["Ga", 0.1667, 0.3333, 0.2151], ["Ga", 0.3333, 0.6667, 0.2151], ["Ga", 0.3333, 0.1667, 0.2151], ["Ga", 0.5, 0.5, 0.2151], ["Ga", 0.6667, 0.8333, 0.2151], ["Ga", 0.5, 0.0, 0.2151], ["Ga", 0.6667, 0.3333, 0.2151], ["Ga", 0.8333, 0.6667, 0.2151], ["Ga", 0.8333, 0.1667, 0.2151], ["N", 0.1667, 0.6667, 0.2283], ["N", 0.3333, 1.0, 0.2283], ["N", 0.1667, 0.1667, 0.2283], ["N", 0.3333, 0.5, 0.2283], ["N", 0.5, 0.8333, 0.2283], ["N", 0.5, 0.3333, 0.2283], ["N", 0.6667, 0.6667, 0.2283], ["N", 0.8333, 1.0, 0.2283], ["N", 0.6667, 0.1667, 0.2283], ["N", 0.8333, 0.5, 0.2283], ["N", 0.0, 0.8333, 0.2283], ["N", 1.0, 0.3333, 0.2283], ["H", 0.3333, 1.0, 0.2495], ["H", 0.1667, 0.1667, 0.2495], ["H", 0.3333, 0.5, 0.2495], ["H", 0.5, 0.8333, 0.2495], ["H", 0.6667, 0.6667, 0.2495], ["H", 0.6667, 0.1667, 0.2495], ["H", 0.8333, 0.5, 0.2495], ["H", 0.0, 0.8333, 0.2495], ["H", 1.0, 0.3333, 0.2495], ["O", 0.2476, 0.0723, 0.7576], ["In", 0.1847, 0.4356, 0.709], ["O", 0.7868, 0.6619, 0.6219], ["In", 0.8749, 0.1718, 0.7168], ["O", 0.8542, 0.8045, 0.866], ["O", 0.1999, 0.2325, 0.6619], ["O", 0.5306, 0.0381, 0.6188], ["In", 0.0832, 0.8291, 0.688], ["In", 0.4965, 0.4623, 0.7987], ["In", 0.0642, 0.979, 0.8844], ["O", 0.9357, 0.5595, 0.72], ["Si", 0.1754, 0.5, 0.9512], ["O", 0.8187, 0.4662, 0.856], ["In", 0.5143, 0.5235, 0.733], ["O", 0.8633, 0.7343, 0.7033], ["Si", 0.4861, 0.6301, 0.8777], ["In", 0.6168, 0.287, 0.7498], ["Si", 0.9448, 0.4775, 0.8747], ["Si", 0.8083, 0.5614, 0.7038], ["O", 0.3121, 0.1802, 0.8076], ["O", 0.098, 0.5102, 0.7528], ["In", 0.1975, 0.5119, 0.8311], ["O", 0.6909, 0.1351, 0.9172], ["O", 0.8454, 0.9752, 0.7115], ["In", 0.2732, 0.9713, 0.9319], ["In", 0.4576, 0.7642, 0.7108], ["Si", 0.098, 0.7417, 0.7986], ["O", 0.6232, 0.7204, 0.71], ["O", 0.0377, 0.5082, 0.9627], ["O", 0.1772, 0.8144, 0.9621], ["Si", 0.9742, 0.5501, 0.7525], ["O", 0.3162, 0.9703, 0.6604], ["O", 0.1091, 0.028, 0.8442], ["O", 0.26, 0.1187, 0.6196], ["In", 0.1748, 0.1954, 0.9403], ["O", 0.3974, 0.377, 0.921], ["O", 0.3029, 0.134, 0.9602], ["O", 0.2974, 0.4752, 0.7955], ["O", 0.1677, 0.3571, 0.9641], ["O", 0.4709, 0.6406, 0.9127], ["O", 0.0713, 0.9297, 0.6533], ["Si", 0.1504, 0.1822, 0.6301], ["Si", 0.2877, 0.0434, 0.7274], ["In", 0.8759, 0.1593, 0.9008], ["O", 0.2802, 0.1012, 0.8982], ["O", 0.0685, 0.2599, 0.7372], ["Si", 0.3155, 0.0632, 0.7868], ["In", 0.3038, 0.7619, 0.652], ["O", 0.8171, 0.1652, 0.9635], ["In", 0.9656, 0.4666, 0.6598], ["O", 0.7446, 0.9262, 0.7913], ["O", 0.2286, 0.1067, 0.7035], ["O", 0.6657, 0.3144, 0.6182], ["O", 0.6837, 0.6164, 0.9211], ["O", 0.4767, 0.1063, 0.7811], ["In", 0.8126, 0.3858, 0.8118], ["O", 0.6876, 0.196, 0.6629], ["O", 0.8268, 0.0343, 0.8587], ["O", 0.638, 0.6756, 0.8213], ["O", 0.304, 0.5836, 0.6758], ["O", 0.8563, 0.6818, 0.9643], ["Si", 0.6747, 0.1732, 0.6296], ["Si", 0.2108, 0.9663, 0.6368], ["In", 0.9952, 0.6615, 0.9402], ["O", 0.4979, 0.5314, 0.963], ["Si", 0.618, 0.7646, 0.7966], ["O", 0.4811, 0.8864, 0.6786], ["O", 0.6644, 0.4676, 0.7197], ["O", 0.0132, 0.5071, 0.6202], ["O", 0.4688, 0.4342, 0.6164], ["O", 0.6013, 0.7875, 0.8692], ["O", 0.0636, 0.1613, 0.8038], ["O", 0.0723, 0.1668, 0.903], ["O", 0.5135, 0.5052, 0.8695], ["O", 0.6601, 0.8339, 0.9607], ["In", 0.3293, 0.6715, 0.7722], ["O", 0.9629, 0.6797, 0.818], ["O", 0.1918, 0.3349, 0.6173], ["In", 0.6014, 0.0088, 0.7745], ["O", 0.0046, 0.0687, 0.6171], ["O", 0.2029, 0.847, 0.6165], ["O", 0.8025, 0.9334, 0.9058], ["O", 0.4829, 0.7834, 0.8027], ["O", 0.9301, 0.3268, 0.8767], ["In", 0.37, 0.5165, 0.6413], ["O", 0.9841, 0.5703, 0.9032], ["Si", 0.316, 0.2474, 0.6851], ["O", 0.5852, 0.6016, 0.6569], ["Si", 0.5233, 0.5344, 0.9304], ["O", 0.7978, 0.5028, 0.6725], ["O", 0.8141, 0.1828, 0.6177], ["O", 0.0382, 0.703, 0.7666], ["Si", 0.7665, 0.8816, 0.8735], ["O", 0.3513, 0.5784, 0.7346], ["O", 0.1091, 0.673, 0.6714], ["In", 0.863, 0.1046, 0.8183], ["O", 0.9944, 0.0131, 0.9603], ["O", 0.7392, 0.1731, 0.8014], ["O", 0.0439, 0.8551, 0.9181], ["O", 0.9883, 0.3423, 0.6893], ["O", 0.0952, 0.5802, 0.8586], ["O", 0.2191, 0.881, 0.7198], ["In", 0.7784, 0.6235, 0.8402], ["O", 0.7912, 0.8438, 0.664], ["In", 0.5011, 0.0856, 0.6824], ["Si", 0.7089, 0.7347, 0.6391], ["Si", 0.7774, 0.8262, 0.6973], ["O", 0.178, 0.4901, 0.9188], ["O", 0.5285, 0.012, 0.9608], ["O", 0.2115, 0.9097, 0.7997], ["Si", 0.6797, 0.1592, 0.9497], ["O", 0.0005, 0.364, 0.8127], ["O", 0.4556, 0.8538, 0.7486], ["O", 0.8291, 0.4334, 0.7675], ["O", 0.3516, 0.3841, 0.7029], ["O", 0.3435, 0.6646, 0.6194], ["In", 0.6152, 0.4316, 0.6457], ["O", 0.3471, 0.8388, 0.9142], ["O", 0.6633, 0.2892, 0.9609], ["O", 0.2451, 0.3072, 0.8451], ["O", 0.7085, 0.1566, 0.7397], ["O", 0.4565, 0.2635, 0.6705], ["O", 0.3151, 0.6427, 0.9634], ["In", 0.222, 0.6553, 0.8933], ["O", 0.6551, 0.439, 0.8154], ["O", 0.4869, 0.3674, 0.7612], ["O", 0.3393, 0.6053, 0.8651], ["O", 0.4577, 0.1289, 0.722], ["O", 0.1905, 0.6644, 0.8034], ["In", 0.4879, 0.8152, 0.9398], ["In", 0.3466, 0.3032, 0.8813], ["In", 0.8269, 0.8227, 0.9392], ["O", 0.652, 0.8067, 0.6181], ["Si", 0.1792, 0.1656, 0.8259], ["In", 0.0966, 0.3356, 0.7763], ["O", 0.5796, 0.6538, 0.7708]]}, "definitions": "The barrier for holes is the channel's valence edge less the insulator's, and that for electrons is the insulator's conduction edge less the channel's. By our own rule, the glass's valence edge passes over one filled level for every 20 anions, which in oxides usually puts it 0.2 to 0.7 eV under the highest, and with nitrogen can put it further. Its conduction edge passes over up to as many empty levels that are spread over fewer than ten atoms.", "run_times": ["r²SCAN and HSE06 on the channel's crystal (4 atoms): 11 s on 16 vCPUs (Intel Xeon).", "melt, quench and vibrations of the glass with PET-MAD, 6 runs (116 atoms): 1,939 to 2,180 s each on 4 vCPUs (AMD EPYC).", "r²SCAN relaxation of the glass in the DFT code, 6 runs (116 atoms): 152 to 757 s each on 16 vCPUs (AMD EPYC, Intel Xeon).", "levels of the glass in the DFT code, once with HSE06 and twice with dielectric-dependent PBE0, 6 runs (116 atoms): 244 to 493 s each on 16 vCPUs (AMD EPYC, Intel Xeon).", "melt and quench of the insulator on the channel with PET-MAD, 10 runs (304 atoms): 893 to 2,188 s each on 16 vCPUs (AMD EPYC, Intel Xeon).", "r²SCAN relaxation of the stack in the DFT code, 10 runs (394 atoms): 337 to 1,380 s each on 16 vCPUs (AMD EPYC, Intel Xeon)."]}